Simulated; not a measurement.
{"film": "amorphous HfSiO₄", "guest": "Ga", "charge": "+1", "method": "Plane-wave PAW DFT in our DFT code, at Γ, in fixed periodic cells with one added atom of the guest. Many starts were proposed by a learned potential, and r²SCAN found every structure here, with a cutoff of 330 eV, coarse grids and a held total spin. Energies are single points at those structures, with a free spin and the program's search for lower electronic states, in r²SCAN, r²SCAN+rVV10 and PBEsol at 570 eV, and in HSE06 and DD-PBE0 at 510 eV. (The cutoffs are smooth, and the program's warnings quote their upper ends, 10% higher.) Another method may prefer another site, spin or path than r²SCAN's. DD-PBE0 is PBE0 with 1/ε∞ of exact exchange, here 0.33. A full shell with a wide gap was tested for a magnetic state only in r²SCAN. There is no spin–orbit coupling, and no thermal or zero-point term. A cell's highest filled and lowest empty Kohn–Sham levels are given where they lie at the guest, shifted for its images, which can put them outside the gap.", "cells": "The film is modelled by 6 periodic cells, with no surface, which were chosen from 8 for a low energy, a wide gap and few dangling bonds. First the learned potential PET-MAD-S 1.6 quenched them from the melt at a median rate of about 70 K/ps, with springs to keep hot anions from pairing. r²SCAN, in an earlier build of our DFT code, then aged each by keeping whichever of over 100 local disturbances lowered it, and r²SCAN+rVV10 relaxed it to zero stress. This record uses 3 of them.", "check_against_measurements": "This film and charge haven't been checked. In the method's main check, which it missed, singly charged ions' barriers in SiO₂ and As₂Se₃ were about a quarter too low. Six looser comparisons were from 56% too low to 31% too high, and four disputed or doubtful measurements were missed by factors of 2 to 9.", "known_errors": "Cells' barriers scatter by a median 21% of their mean. A missed chain leaves a barrier too high, and a missed site too low. Searched twice as hard from another seed, 11 barriers under 2.8 eV moved by a mean of 7% (37% at worst). Higher ones are usually too high: 11 moved by a mean of 12% (39% at worst), mostly downwards. The RPA, at r²SCAN's structures, differed from 113 full shells' barriers by a mean of 4%, and VASP's r²SCAN from 14 barriers by 1%. In cells four times as large, 9 barriers at charge +1 moved by a mean of 1.4%, and 3 other saddles weren't found again. Real films have rarer and deeper traps, and other defects, than a few small cells do.", "film_alone": {"atoms_in_a_cell": {"Hf": 18, "O": 72, "Si": 18}, "density_g_per_cm3": 5.52, "r²SCAN_permittivity_at_Γ_as_a_median_of_three_cells": {"static": 8.7, "optical": 3.03}, "gap_at_Γ_eV": {"r²SCAN": 4.81, "r²SCAN+rVV10": 4.77, "PBEsol": 4.25, "HSE06": 5.96, "DD-PBE0": 7.52}}, "definitions": "A cell's barrier is the highest top on the lowest chain of hops found that takes the guest from its lowest site to a site at least 10 Å away, and counts from the lowest site. The search, in r²SCAN, pulled the guest from the low sites in many directions, ran elastic bands between some of them, converged the saddles that mattered, and relaxed to both sides of each. The other methods were run only at the first site and r²SCAN's one or two highest tops, so they can miss their own highest. It's that atom's own barrier, with no field and no other defect. The charge is the whole cell's, and the barrier has no correction for its images. The film's strain energy is that of its atoms as they stand, with the guest taken away, over the untouched film. Its lasting change compares the last site with the first, each emptied and relaxed. Two of the film's atoms count as bonded up to 0.33 Å over their covalent radii's sum, unless both are Si, Ge, B or P and they share two or more N, O or C neighbours. A bond is listed as broken or made only if their distance also changes by over 0.5 Å, and a metal's contacts with metals, Si or Ge aren't listed.", "this_charge's_mean_energy_over_the_stablest_at_mid-gap_eV": {"r²SCAN": 0.0, "HSE06": 0.07}, "mean_barrier_eV": {"r²SCAN": 2.04, "r²SCAN+rVV10": 2.03, "PBEsol": 1.83, "HSE06": 2.08, "DD-PBE0": 2.08}, "methods_spread_percent_of_r²SCAN's": 12, "methods_agree_on_the_cells'_order": true, "rates": {"about": "log₁₀ of the rate a second of such a move, from each method's mean barrier, with an assumed prefactor of 10¹³ a second, no field, and the film and the charge unchanged. An error of 0.2 eV is 1.5 powers of ten at 400 °C.", "100 °C": {"r²SCAN": -14.6, "r²SCAN+rVV10": -14.4, "PBEsol": -11.7, "HSE06": -15.1, "DD-PBE0": -15.1, "r²SCAN's_slowest_and_fastest_cells": [-21.1, -9.7]}, "400 °C": {"r²SCAN": -2.3, "r²SCAN+rVV10": -2.2, "PBEsol": -0.7, "HSE06": -2.6, "DD-PBE0": -2.6, "r²SCAN's_slowest_and_fastest_cells": [-5.9, 0.4]}}, "by_cell": {"cell 1": {"search": "147 pulls and 7 bands met 34 sites and 20 converged saddles, in 5,108 force calls, of which the last 4,067 gained little or nothing.", "barrier_eV": {"r²SCAN": 1.91, "r²SCAN+rVV10": 1.89, "PBEsol": 1.74, "HSE06": 2.02, "DD-PBE0": 2.0}, "r²SCAN": {"lowest_site": {"film's_bonds_changed": "none", "neighbours_Å": "none (the nearest is O at 2.49)", "guest's_Bader_charge_e": 0.89, "cell's_moment_μB": 0, "film's_strain_energy_eV": 0.28, "atoms_within_3.6_Å_of_the_guest_xyz": "O -0.45 -0.66 -2.35; O 1.40 -1.87 -1.28; O 2.37 1.36 -0.48; O 2.23 0.00 1.70; O -0.17 1.80 2.25; O -2.29 -1.21 2.03; Si 0.78 -1.67 -2.79; O -1.75 2.84 0.30; O 0.29 -0.98 3.19; Si 3.05 1.23 1.01; O 1.64 -2.81 1.25; O -2.39 1.12 -2.37; Si -1.53 2.61 1.88"}, "highest_top": {"distance_from_the_lowest_site_Å": 6.3, "film's_bonds_changed_since_then": {"broken": {"Hf–O": 2, "Si–O": 1}, "made": {"Hf–O": 1}}, "neighbours_Å": "O 2.37, O 2.42", "guest's_Bader_charge_e": 0.8, "cell's_moment_μB": 0, "highest_filled_level": {"over_the_film's_valence_edge_eV": 0.48, "share_on_the_guest": 0.45}, "film's_strain_energy_eV": 0.74, "atoms_within_3.6_Å_of_the_guest_xyz": "O -0.89 -1.45 -1.65; O 0.85 2.20 -0.56; O -0.66 0.07 2.45; O 0.98 0.16 -2.40; O 1.56 1.25 1.73; Si 2.20 1.71 0.30; Si 0.94 0.17 2.78; O 2.84 0.52 -0.54; Si 0.38 -1.32 -2.67; Si -1.81 -2.39 -0.70; O -2.79 -1.35 0.10; O -0.96 -3.08 0.48; O 1.85 -1.16 2.50; O -1.45 2.57 -1.65; Hf -2.58 -0.55 2.13; Hf 0.26 2.03 -2.79; O -3.18 1.15 0.94; O 1.50 -2.35 -2.16"}, "hops": [{"top_eV": 1.62, "neighbours_at_the_top_Å": "O 2.22, O 2.31", "next_site_eV": 0.76, "neighbours_there_Å": "O 2.15, O 2.47", "guest_moves_Å": 5.2, "film's_largest_move_Å": 0.2}, {"top_eV": 1.41, "neighbours_at_the_top_Å": "O 2.30, O 2.36", "next_site_eV": 1.1, "neighbours_there_Å": "O 2.19, O 2.26, Hf 3.08", "guest_moves_Å": 2.6, "film's_largest_move_Å": 0.4}, {"top_eV": 1.49, "neighbours_at_the_top_Å": "O 2.10, O 2.15, O 2.42, Hf 2.90", "next_site_eV": 1.07, "neighbours_there_Å": "O 2.11, O 2.12, O 2.12", "guest_moves_Å": 2.7, "film's_largest_move_Å": 0.3, "lesser_sites_passed": 1}, {"top_eV": 1.34, "neighbours_at_the_top_Å": "O 2.00, O 2.32", "next_site_eV": 0.25, "neighbours_there_Å": "O 2.18", "guest_moves_Å": 3.7, "film's_largest_move_Å": 0.9, "lesser_sites_passed": 1}, {"top_eV": 1.91, "neighbours_at_the_top_Å": "O 2.37, O 2.42", "next_site_eV": 0.66, "neighbours_there_Å": "O 2.47, O 2.48", "guest_moves_Å": 7.5, "film's_largest_move_Å": 0.8, "lesser_sites_passed": 5}, {"top_eV": 0.99, "neighbours_at_the_top_Å": "O 2.24", "next_site_eV": 0.0, "neighbours_there_Å": "none (the nearest is O at 2.49)", "guest_moves_Å": 4.0, "film's_largest_move_Å": 0.1}], "film's_bonds_changed_at_the_end": "none", "lasting_change_in_the_film_eV": 0.0}}, "cell 2": {"search": "172 pulls and 7 bands met 37 sites and 11 converged saddles, in 4,564 force calls, of which the last 3,731 gained little or nothing.", "barrier_eV": {"r²SCAN": 1.68, "r²SCAN+rVV10": 1.66, "PBEsol": 1.44, "HSE06": 1.71, "DD-PBE0": 1.71}, "r²SCAN": {"lowest_site": {"film's_bonds_changed": "none", "neighbours_Å": "O 2.06, O 2.40", "guest's_Bader_charge_e": 0.82, "cell's_moment_μB": 0, "highest_filled_level": {"over_the_film's_valence_edge_eV": 0.12, "share_on_the_guest": 0.57}, "film's_strain_energy_eV": 0.59, "atoms_within_3.6_Å_of_the_guest_xyz": "O -1.52 0.22 -1.36; O 1.57 -0.21 -1.80; O 2.29 1.78 -0.24; Si 2.79 0.35 -0.88; O 3.04 -0.62 0.40; O 1.49 -2.72 0.50; O -1.18 2.18 2.18; Si -1.64 -0.07 -2.96; O -3.28 0.40 0.95; Hf -3.41 -0.51 -0.74; O -0.36 -1.00 -3.42; Hf -2.35 0.64 2.64"}, "highest_top": {"distance_from_the_lowest_site_Å": 5.3, "film's_bonds_changed_since_then": "none", "neighbours_Å": "O 2.02, O 2.08", "guest's_Bader_charge_e": 0.8, "cell's_moment_μB": 0, "highest_filled_level": {"over_the_film's_valence_edge_eV": 0.64, "share_on_the_guest": 0.44}, "film's_strain_energy_eV": 1.21, "atoms_within_3.6_Å_of_the_guest_xyz": "O -1.91 0.63 0.16; O -0.08 1.08 -1.78; O 0.13 -0.78 2.42; O 2.54 -0.82 -0.84; O 0.08 -2.79 0.82; Hf 1.45 0.03 -2.56; Si -2.87 -0.68 0.43; Si -0.73 -2.12 2.02; O -2.18 -1.57 1.58; Hf -1.92 1.99 -1.45; Hf 1.50 -2.81 -0.50; O 0.94 1.73 2.75; Si 0.18 0.48 3.42; O 1.02 -2.10 -2.56; O -3.10 -1.56 -0.87"}, "hops": [{"top_eV": 0.66, "neighbours_at_the_top_Å": "O 2.07, O 2.33", "next_site_eV": 0.41, "neighbours_there_Å": "O 2.15", "guest_moves_Å": 4.5, "film's_largest_move_Å": 0.4, "lesser_sites_passed": 2}, {"top_eV": 1.68, "neighbours_at_the_top_Å": "O 2.02, O 2.08", "next_site_eV": 0.48, "neighbours_there_Å": "O 2.09", "guest_moves_Å": 6.0, "film's_largest_move_Å": 0.1, "lesser_sites_passed": 1}, {"top_eV": 1.13, "neighbours_at_the_top_Å": "O 2.36, O 2.43", "next_site_eV": 0.14, "neighbours_there_Å": "O 2.27, O 2.46", "guest_moves_Å": 5.4, "film's_largest_move_Å": 0.3}, {"top_eV": 0.73, "neighbours_at_the_top_Å": "O 2.06", "next_site_eV": 0.0, "neighbours_there_Å": "O 2.06, O 2.40", "guest_moves_Å": 3.7, "film's_largest_move_Å": 0.3}], "film's_bonds_changed_at_the_end": "none", "lasting_change_in_the_film_eV": 0.0}}, "cell 3": {"search": "382 pulls and 17 bands met 43 sites and 16 converged saddles, in 10,906 force calls, of which the last 3,933 gained little or nothing.", "barrier_eV": {"r²SCAN": 2.52, "r²SCAN+rVV10": 2.54, "PBEsol": 2.3, "HSE06": 2.51, "DD-PBE0": 2.52}, "r²SCAN": {"lowest_site": {"film's_bonds_changed": {"broken": {"Hf–O": 1}}, "neighbours_Å": "O 2.01, O 2.21, O 2.39, Hf 3.14", "guest's_Bader_charge_e": 0.84, "cell's_moment_μB": 0, "highest_filled_level": {"over_the_film's_valence_edge_eV": 0.48, "share_on_the_guest": 0.5}, "film's_strain_energy_eV": 1.2, "atoms_within_3.6_Å_of_the_guest_xyz": "O -0.51 1.11 1.60; O 1.79 1.24 0.41; O 0.62 -1.95 1.24; O -1.96 -1.52 1.31; Si -0.82 -2.68 1.41; Hf -2.48 -1.69 -0.92; O 0.08 2.53 -1.87; Hf 1.00 2.43 1.87; O 2.00 -0.10 -2.61; O -2.33 2.24 -0.88; Si 3.36 0.84 0.16; O 3.42 -0.64 -0.47; O -3.29 0.79 1.14"}, "highest_top": {"distance_from_the_lowest_site_Å": 7.3, "film's_bonds_changed_since_then": {"broken": {"Hf–O": 1}}, "neighbours_Å": "O 1.96, O 2.25, O 2.35, O 2.45, Hf 2.69", "guest's_Bader_charge_e": 0.83, "cell's_moment_μB": 0, "highest_filled_level": {"over_the_film's_valence_edge_eV": 0.87, "share_on_the_guest": 0.4}, "film's_strain_energy_eV": 2.35, "atoms_within_3.6_Å_of_the_guest_xyz": "O -1.44 0.28 -1.30; O 1.15 1.25 -1.48; O -1.32 1.81 0.69; O 2.42 -0.15 0.35; Hf 1.50 -1.32 1.80; Si -2.33 1.47 -0.54; Si 2.53 1.12 -0.58; Si -1.58 -0.95 -2.40; O 0.79 0.05 2.93; O -2.71 -1.18 1.18; O -0.21 -2.63 1.87; O 2.18 2.55 0.25; O -1.86 -2.34 -1.61; O -0.26 -1.32 -3.22"}, "hops": [{"top_eV": 1.75, "neighbours_at_the_top_Å": "O 2.14, O 2.32", "next_site_eV": 0.18, "neighbours_there_Å": "O 2.09, O 2.25", "guest_moves_Å": 5.4, "film's_largest_move_Å": 0.6, "lesser_sites_passed": 1}, {"top_eV": 0.54, "neighbours_at_the_top_Å": "O 2.07, O 2.18", "next_site_eV": 0.31, "neighbours_there_Å": "O 2.15, O 2.21", "guest_moves_Å": 2.0, "film's_largest_move_Å": 0.3}, {"top_eV": 2.52, "neighbours_at_the_top_Å": "O 1.96, O 2.25, O 2.35, O 2.45, Hf 2.69", "next_site_eV": 1.76, "neighbours_there_Å": "O 1.85, O 2.29, Si 2.63", "guest_moves_Å": 6.5, "film's_largest_move_Å": 0.6, "lesser_sites_passed": 1}, {"top_eV": 2.24, "neighbours_at_the_top_Å": "O 1.92, Si 2.77", "next_site_eV": 0.54, "neighbours_there_Å": "O 2.30, O 2.36", "guest_moves_Å": 3.4, "film's_largest_move_Å": 0.5}], "film's_bonds_changed_at_the_end": {"made": {"Hf–O": 1}}, "lasting_change_in_the_film_eV": 0.0}}}, "doubts": ["Some of these results are doubtful; see the notes after them."], "notes_on_the_results": {"doubts": ["In cell 3 a clearly lower chain also goes 10 Å, but was followed only as far as a shallow site, so the barrier may be too high."]}, "run_times": ["further relaxations at one charge, in r²SCAN at the searches' cutoff, in our DFT code, 3 runs (109 atoms): 67 to 78 s each on one H100.", "a stretch of the search for hops, in r²SCAN at the searches' cutoff, in our DFT code, 3 runs (109 atoms): 562 to 1,293 s each on one H100.", "bands that could complete a lower chain, in r²SCAN at the searches' cutoff, in our DFT code, 2 runs (109 atoms): 22 to 56 s each on one H100.", "single points in r²SCAN, with the search for lower states, in our DFT code, 10 runs (108 to 109 atoms): 98 to 1,199 s each on 8 vCPUs (AMD EPYC 9755).", "single points in r²SCAN, then r²SCAN+rVV10, then PBEsol, with the search for lower states, in our DFT code, 6 runs (109 atoms): 171 to 287 s each on 8 vCPUs (AMD EPYC 9755).", "single points in HSE06, then DD-PBE0, with the search for lower states, in our DFT code, 6 runs (109 atoms): 17 to 24 s each on one H100.", "relaxations of the film with the guest taken out, in r²SCAN at the searches' cutoff, in our DFT code, 3 runs (108 atoms): 216 to 286 s each on 4 vCPUs (AMD EPYC 9755)."]}